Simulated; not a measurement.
{"film": "amorphous In–Ga–Zn oxide (In:Ga:Zn = 5:1:3)", "defect": "one added H", "method": "Plane-wave PAW DFT in VASP 6.6.1, with the potentials In_d, Ga_d_GW, Zn, O and H, at 450 eV, in a periodic amorphous cell of about 72 metal atoms, made self-consistent at the one k-point (¼, ¼, ¼). Each run begins with a rough one in PBEsol, which in a charged cell gives a BRMIX warning, as it starts from neutral atoms. Every run is a single point at a structure that r²SCAN relaxed in our DFT code, in a cell that a learned potential had quenched. A defect's structure is a minimum from a search about one site. It needn't be the lowest there, nor its charge the stable one. The cell has one defect for about 100 O, and a uniform background cancels any charge. Its O are matched to the perfect film's by the least movement, which also names any vacant site, and a distance from the defect is from the nearest of that site and its H. r²SCAN and LAK are meta-GGAs, and HSE06 is a screened hybrid. A quadrupole coupling, as NMR sees it, is C_Q = eQV_zz/h, where V_zz is the largest principal value in size of the electric field gradient at the nucleus, with the atoms at rest and no spin. η is that tensor's asymmetry, from 0 to 1, and near 1 the sign of C_Q means little. Q is 2.85783 for ²H, −25.58 for ¹⁷O, 772 for ¹¹⁵In, 107 for ⁷¹Ga and 122 for ⁶⁷Zn, in mb (Pyykkö, Mol. Phys. 116, 1328, 2018), the last good to 8%. The cores are frozen, so their polarisation is left out. The atoms described are any H, any hydroxyl's O, the nearest metal to any H on metal and, where electrons are trapped, the nearby metal or pair of metals whose spheres gain most s electrons in r²SCAN. Beside an H, those must also match the metals that hold the electrons in our DFT code. If that leaves no O or no metal, the most changed one is added, which is that within 4 Å whose 1s level the defect moves most, up or down. In, Ga and Zn count as bonded to O within 2.65, 2.35 and 2.5 Å, and to H within 2.45, 2.2 and 2.25, and H to O within 1.3.", "film's_making": "The film is modelled by 6 cubic, periodic and stoichiometric cells of 168 atoms, with no surface and no hydrogen of their own. A learned potential cooled each from a melt, at 10 K/ps from 1,900 to 700 K, at no pressure. 2 more of this film's cells were dropped for beginning to crystallise. r²SCAN relaxed the cells to zero pressure, though a cube keeps a shear stress of about 1 GPa, and aged them: it put a vacancy (neutral, and +2) or a proton at each O, or a hydride beside each metal atom, relaxed, undid that and relaxed again, and kept any form that was over 0.04 eV lower with no O–O or metal–metal bond. A wider search can still find lower ones. A sputtered or ALD film isn't made so, and its structure may differ.", "known_errors": "Against PySCF's r²SCAN with all electrons in 11 small molecules, the gradients at In, Ga and Zn were on average 10 to 12% too small with the usual potentials, and 2 to 4% with semicore ones, which free the next s and p shells. With either they were about 4% too small at O, and 3% too large at H. In four cells of amorphous InGaZnO₄, semicore potentials raised In's by 10%, Ga's by 9% and Zn's by 4%. No value here is corrected for that. In five defects' cells with the usual potentials, a cutoff of 600 eV or four k-points moved an element's in r²SCAN by under 1% on average. No larger cell was tried, and no second code has repeated a film.", "lab_check": "Against seven measured couplings of Zn, Ga and O in crystalline oxides and hydroxides, r²SCAN's median miss was 20%, which misses our bar of 15%, LAK's 20% and HSE06's 18%. r²SCAN's were 20 to 26% too small at three Ga, 43% at the one Zn, and up to 17% too large at three O. With semicore potentials, which we tried afterwards, its median miss was 18%. We found none at In or H, or in a film.", "series": "Quadrupole couplings: added H atoms in amorphous In–Ga–Zn oxide (In:Ga:Zn = 5:1:3)", "cell": {"name": "cell 3, site 105, from a search of the whole cell", "atoms_with_no_defect": "In40 Ga8 Zn24 O96", "side_Å": 12.96, "film's_density_g/cm³": 6.31}, "charge": "−1", "hydrogen_is": "a hydroxyl", "atoms_within_4_Å_of_the_defect_or_described_below,_by_their_numbers_in_this_cell,_xyz_in_Å": "H 168: 0.00 0.00 0.00; O 135: -0.78 -0.53 0.19; O 147: 1.46 1.72 -0.35; Zn 49: -2.23 0.95 0.78; O 155: 1.36 -0.80 2.14; Zn 70: 2.09 0.47 -1.82; In 28: 2.41 0.73 1.26; In 26: -0.93 -1.58 2.15; Zn 65: 1.69 -2.22 0.56; O 105: -0.42 1.79 -2.21; O 113: 2.75 -0.84 -0.42; O 103: -1.15 2.60 0.76; Ga 41: -0.08 2.94 -0.80; Zn 54: -2.01 0.74 -2.26; Zn 61: -2.63 -1.67 -0.65; In 9: 0.07 -1.94 -2.68; O 149: -3.23 0.28 -0.75; O 85: 0.79 -3.15 -1.10; O 116: -1.82 -1.21 -2.64; O 133: -2.59 -0.14 2.34; O 101: 0.26 -3.28 1.66; O 152: 1.44 -0.53 -3.35; O 95: -2.21 -2.90 0.79; In 16: 0.34 2.82 2.49", "about_this_form": ["Unlike most, this form came from a search of the whole cell, and its H lies within 3.5 Å of the site.", "In r²SCAN this form's highest filled level lies over the conduction edge or within 0.3 eV of it, so in a larger cell the band may take its electrons.", "Its H is bonded as at charge +1, and metals nearby trap the two further electrons. Except in Ga-rich films with no In, such forms nearly always lie over their site's form at +1 in HSE06, even with the Fermi level at the conduction edge.", "The film doesn't go back once this defect is undone, so its changes include a lasting rearrangement."], "nuclei": [{"nucleus": "²H of atom 168", "is": "a hydroxyl's H", "neighbours_(and_how_many_O_each_metal_has)": "nearest O at 0.968 and 2.28 Å; its O has Zn at 2.15 Å (4 O), In at 2.22 Å (6 O), Zn at 2.33 Å (5 O)", "C_Q_MHz": {"r²SCAN": 0.296, "LAK": 0.296, "HSE06": 0.297}, "η": {"r²SCAN": 0.01, "LAK": 0.01, "HSE06": 0.01}}, {"nucleus": "¹⁷O of atom 135", "is": "a hydroxyl's O", "neighbours_(and_how_many_O_each_metal_has)": "Zn at 2.15 Å (4 O), In at 2.22 Å (6 O), Zn at 2.33 Å (5 O); H at 0.968 Å", "from_the_defect_Å": 0.97, "in_the_perfect_film": "Zn at 2.02 Å (4 O), Zn at 2.06 Å (4 O), In at 2.20 Å (6 O)", "moved_from_there_Å": 0.46, "in_the_perfect_film_in_r²SCAN": {"C_Q_MHz": -2.12, "η": 0.34}, "C_Q_MHz": {"r²SCAN": -7.12, "LAK": -7.36, "HSE06": -7.15}, "η": {"r²SCAN": 0.04, "LAK": 0.03, "HSE06": 0.06}}, {"nucleus": "¹¹⁵In of atom 16", "is": "a metal with a share of the trapped electrons", "neighbours": "O at 2.12, 2.18, 2.30 and 2.52 Å; nearest metal Zn at 3.11 Å", "from_the_defect_Å": 3.77, "in_the_perfect_film": "O at 2.05, 2.08, 2.08, 2.22 and 2.46 Å; nearest metal Zn at 3.13 Å", "moved_from_there_Å": 0.32, "s_electrons_gained_in_r²SCAN": 0.2, "in_the_perfect_film_in_r²SCAN": {"C_Q_MHz": 223, "η": 0.81}, "C_Q_MHz": {"r²SCAN": -176, "LAK": -200, "HSE06": -198}, "η": {"r²SCAN": 0.94, "LAK": 0.84, "HSE06": 0.87}}], "other_atoms_within_4_Å": {"columns": "the atom (and its neighbours), its distance from the defect in Å, C_Q in MHz in the perfect film in r²SCAN, the same here in r²SCAN, LAK and HSE06, and η here in r²SCAN", "rows": ["O 147 (In2GaZn) 2.28 -2.43 -1.60 -1.47 -1.75 0.52", "Zn 49 (4 O) 2.54 11.2 26.2 27.0 26.8 0.12", "O 155 (In3Zn) 2.66 3.21 3.19 2.95 3.50 0.65", "Zn 70 (4 O) 2.81 23.2 22.3 22.7 22.6 0.35", "In 28 (5 O) 2.81 -173 -254 -249 -263 0.88", "In 26 (6 O) 2.82 255 295 292 311 0.32", "Zn 65 (5 O) 2.85 16.8 17.6 18.0 17.6 0.85", "O 105 (GaZn2) 2.87 4.31 4.73 4.57 4.84 0.23", "O 113 (InZn3) 2.91 2.14 1.90 1.76 2.02 0.43", "O 103 (In2GaZn) 2.94 2.07 -2.06 -2.06 -2.11 0.65", "Ga 41 (5 O) 3.05 -14.3 -14.0 -14.1 -14.4 0.72", "Zn 54 (4 O) 3.11 12.3 -17.5 -17.8 -18.4 0.97", "Zn 61 (5 O, was 4 O) 3.18 36.8 -23.3 -23.8 -24.2 1.00", "In 9 (4 O) 3.31 -285 203 200 215 0.80", "O 149 (InZn3) 3.33 -4.23 -2.98 -2.76 -3.18 0.59", "O 85 (In2Zn2) 3.43 -2.28 -2.38 -2.37 2.50 0.96", "O 116 (In2Zn2, was In2Zn) 3.43 5.34 -3.62 -3.36 -3.88 0.35", "O 133 (InGaZn, was In2GaZn) 3.50 -2.75 3.01 2.82 3.14 0.68", "O 101 (In2Zn2) 3.68 -2.53 2.41 2.27 2.56 0.91", "O 152 (In2Zn2) 3.68 -2.79 -2.68 -2.58 -2.85 0.97", "O 95 (In2Zn2) 3.73 2.29 -2.44 -2.41 -2.50 0.89"]}, "run_times": ["r²SCAN ground state, with core levels and field gradients, in VASP, 2 runs (168 to 169 atoms): 543 to 1,388 s each on 16 vCPUs (Intel Xeon).", "LAK ground state, with core levels and field gradients, in VASP (169 atoms): 738 s on 16 vCPUs (Intel Xeon).", "HSE06 ground state, with core levels and field gradients, in VASP (169 atoms): 2,393 s on 16 vCPUs (AMD EPYC)."]}